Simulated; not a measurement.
{"formula": "AgZn2InTe4", "space_group": "I-42m", "property": "vacancy", "of": {"defect": "Zn vacancy", "charge": 0}, "method": {"name": "r²SCAN+rVV10 supercell, relaxed in a fixed cell", "program": "dft", "known_error": "In 25 pure metals the vacancy's energy was 0.3 eV from the measured one on average and up to 1.1 eV off, and five vacancies other than O's in compounds with a gap were 0.2 to 1.1 eV too low; no alloy or metallic compound was checked, and of magnetic compounds only two oxides, whose O vacancies were 0.3 and 0.9 eV too high."}, "notes": ["It is in a supercell of 64 atoms that repeats every 12.5 Å.", "In the compound the chemical potential of Zn is at most its element's, and wherever it is lower, the vacancy costs less by as much.", "This functional tends to spread holes that may really be localised, with a distortion and a deep level, and no starting structure was made to localise a single one.", "Only the neutral defect was calculated, though in a crystal with a gap a charged one may cost less.", "The values leave out spin–orbit coupling.", "The remaining notes are on the crystal's structure and ground state.", "r²SCAN+rVV10 puts Cu's and Ag's filled d levels too high, so such a compound's gap is typically 0.6 to 1.1 eV too narrow, and can close.", "With spin–orbit coupling a gap in r²SCAN+rVV10 is usually too narrow, so it needn't be nearer the real one than the gap without."], "caution": "Some of these results are doubtful; see the notes after them.", "structure": {"cell": {"a": 6.259, "c": 12.526}, "sites": [["Ag", "2a", 0, 0, 0], ["Zn", "4d", 0, 0.5, 0.25], ["In", "2b", 0, 0, 0.5], ["Te", "8i", 0.2472, 0.2472, 0.1335]], "relaxed_in": "r²SCAN+rVV10", "starting_structure": "a calculated one from the Materials Project"}, "values": {"formation_energy_with_its_atom_put_in_its_element_eV": 2.07, "the_same_with_no_atom_moved_eV": 2.41, "element_as": "hcp Zn (space group P6_3/mmc)", "change_of_net_moment_muB": 0.0}, "ground_state": {"method": "r²SCAN+rVV10", "program": "dft", "energy_above_hull_meV_per_atom": 10, "magnetic_order": "none"}, "notes_on_the_results": {"notes": ["Relaxing moves the nearest atoms: 4 Te by 0.20 Å inwards.", "The crystal's gap in r²SCAN+rVV10 is 1.08 eV, and the vacancy leaves 2.0 holes in the valence band or near it. Electrons or holes crowd the band of so small a cell, and an estimate of that, 0.11 eV, has been taken off the energy. Even so, the vacancy's energy can lie 0.5 eV from a lone one's.", "A learned potential (PET-OMat) gave DFT its first guess, and found no other low minimum by pushing the atoms around this vacancy. Two further starting structures for DFT had a new bond between two of the vacancy's anions. Those gave no clearly lower form. Also relaxed: the same site from a starting structure with bonded anions, 0.75 eV higher (its largest move is Te's 0.79 Å and its shortest new contact is Te–Te at 2.85 Å). A hybrid might put the form with bonded anions lowest, since a functional without exact exchange favours holes that are spread out. HSE with 34.5% exact exchange and spin–orbit coupling puts the Te–Te pair of CdTe's Cd vacancy 0.52 eV under the tetrahedral form (Kavanagh et al., arXiv:2103.00984)."]}, "run_times": {"this_property": ["The learned potential PET-OMat, relaxations of a supercell with a vacancy (63 atoms, 1 defect position): 43 s on 16 vCPUs (AMD EPYC).", "r²SCAN+rVV10 relaxation in a fixed cell, 4 runs (9 k-points): from 41 s (64 atoms, 4 steps) to 2.3 min (63 atoms, 10 steps) on 16 vCPUs (AMD EPYC), summing to 5.5 min.", "r²SCAN+rVV10 single point, 7 runs (63 atoms): from 35 s (16 k-points) to 1.8 min (9 k-points, spin-polarised) on 16 vCPUs (AMD EPYC), summing to 9.2 min.", "r²SCAN+rVV10 single point, 3 runs: from 9 s (8 atoms, 128 k-points) to 1.8 min (63 atoms, 9 k-points) on 4 vCPUs (Intel Xeon), summing to 2.2 min.", "Together these used 4.3 vCPU-hours.", "Its runs, timed or not, include those on the perfect crystal, but not any shared ones behind its element's energy."]}}